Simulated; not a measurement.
{"formula": "MgPdCu4", "space_group": "F-43m", "property": "plasma frequency and Fermi velocity", "method": {"name": "r²SCAN", "program": "The DFT code and BoltzTraP2 26.3.1", "known_error": "In our tests on 28 metals, its plasma frequencies missed the measured ones by 13% in the median and were mostly too high, most of all in the magnets Fe and FeSn, at 1.7 and 2.6 times the measured."}, "notes": ["BoltzTraP2 interpolated the bands from 104 irreducible k-points. The sums over the Fermi surface are at 300 K, without spin–orbit coupling. The plasma frequency is Drude's, unscreened. All electrons are taken to have one mean free path λ, which isn't calculated. Correlations that make electrons heavier are left out."], "structure": {"cell": {"a": 6.813}, "sites": [["Mg", "4a", 0, 0, 0], ["Pd", "4c", 0.25, 0.25, 0.25], ["Cu", "16e", 0.6249, 0.6249, 0.6249]], "relaxed_in": "r²SCAN", "starting_structure": "a calculated one from the Alexandria database"}, "values": {"plasma_frequency_eV": 6.31, "rms_fermi_velocity_1e5_m_per_s": 7.75, "resistivity_times_mean_free_path_1e-16_ohm_m2": 9.99}, "ground_state": {"method": "r²SCAN", "program": "dft", "energy_above_hull_meV_per_atom": 67, "magnetic_order": "none"}, "notes_on_the_results": {"notes": ["On their own k-mesh, these sums have 0.33 states per eV and atom at the Fermi level."]}, "run_times": {"this_property": ["r²SCAN single point with band energies, 3 runs (6 atoms, 8×8×8 k-mesh): from 9 s (bands at 45 k-points) to 23 s (bands at 320 k-points) on 4 vCPUs (AMD EPYC), summing to 42 s.", "BoltzTraP2, band interpolation and Boltzmann transport, 2 runs (6 atoms, 4 bands): 10 s (45 irreducible k-points) and 10 s (104 irreducible k-points) on 4 vCPUs (Intel Xeon).", "Together these used 4.1 vCPU-minutes."]}}